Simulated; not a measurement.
{"formula": "Ni2Cu8Zn", "space_group": "C2/m", "property": "electric field gradients and quadrupole couplings", "method": {"name": "r²SCAN", "program": "our DFT code", "known_error": "In our tests on 74 crystals, 83 quadrupole couplings of various elements lay typically 10% from the measured ones, and within 25% four times in five, though small ones can be far off."}, "notes": ["The gradients are for atoms at rest. Vzz is the tensor's principal value of largest size. A coupling is the size of eQVzz/h, for the isotope's tabulated quadrupole moment Q (Stone, IAEA, INDC(NDS)-0833, 2021). A site's number counts its element's sites in the structure's order.", "The gradient at Ni is less sure than the known error says. In our repeats of gradients over 0.3 × 10²¹ V/m² that passed our other checks, our DFT code's and VASP's sizes differed by over a quarter at 17 of 48 sites of Ni and 12 of 44 of Ir, against 4% of all others."], "caution": "Some of these results are doubtful; see the notes after them.", "values": {"sites": {"Ni": {"Vzz_1e21_V_per_m2": -0.97, "asymmetry": 0.03, "isotope": "61Ni", "quadrupole_coupling_size_MHz": 3.79, "highest_NQR_line_MHz": 1.89}, "Cu1": {"Vzz_1e21_V_per_m2": 1.19, "asymmetry": 0.67, "Vzz_axis": "at 67° to its shortest bond (to Cu)", "isotope": "63Cu", "quadrupole_coupling_size_MHz": 6.33, "highest_NQR_line_MHz": 3.4}, "Cu2": {"Vzz_1e21_V_per_m2": 0.84, "asymmetry": 0.37, "Vzz_axis": "at 46° to its shortest bond (to Cu)", "isotope": "63Cu", "quadrupole_coupling_size_MHz": 4.49, "highest_NQR_line_MHz": 2.3}, "Cu3": {"Vzz_1e21_V_per_m2": 0.57, "asymmetry": 0.96, "Vzz_axis": "at 38° to its shortest bond (to Cu)", "isotope": "63Cu", "quadrupole_coupling_size_MHz": 3.04, "highest_NQR_line_MHz": 1.74}, "Cu4": {"Vzz_1e21_V_per_m2": 1.5, "asymmetry": 0.86, "Vzz_axis": "along b", "isotope": "63Cu", "quadrupole_coupling_size_MHz": 7.97, "highest_NQR_line_MHz": 4.45}, "Zn": {"Vzz_1e21_V_per_m2": 1.92, "asymmetry": 0.01, "isotope": "67Zn", "quadrupole_coupling_size_MHz": 5.65, "highest_NQR_line_MHz": 1.7}}}, "structure": {"cell": {"a": 12.867, "b": 3.564, "c": 5.654, "beta": 105.55}, "sites": [["Ni", "4i", 0.364, 0, 0.8178], ["Cu", "4i", 0.0922, 0, 0.4549], ["Cu", "4i", 0.1837, 0, 0.9107], ["Cu", "4i", 0.2718, 0, 0.3638], ["Cu", "4i", 0.4536, 0, 0.2744], ["Zn", "2a", 0, 0, 0]], "relaxed_in": "r²SCAN", "starting_structure": "a calculated one from the Alexandria database"}, "ground_state": {"method": "r²SCAN", "program": "our DFT code", "energy_above_hull_meV_per_atom": 24, "magnetic_order": "none"}, "notes_on_the_results": {"notes": ["At Cu2, a coarser mesh of k-points changes the gradient by 7%.", "At Cu3, a coarser mesh of k-points changes the gradient by 7%.", "By Löwdin's projections, Cu1's d orbitals hold 9.80 electrons, and dxy + dx²−y² − (dxz + dyz)/2 − dz² is 0.00, with z along the axis of Vzz; Cu2's d orbitals hold 9.79 electrons, and dxy + dx²−y² − (dxz + dyz)/2 − dz² is 0.00, with z along the axis of Vzz; Cu4's d orbitals hold 9.80 electrons, and dxy + dx²−y² − (dxz + dyz)/2 − dz² is 0.00, with z along the axis of Vzz. These counts move charge from anions to cations, so they compare only between sites with like neighbours, and to about 0.03 electron. A positive imbalance makes Vzz more positive, but uneven p orbitals, which aren't counted, often outweigh it.", "At Ni and Zn, a coarser mesh of k-points may change the gradient by up to a quarter, or by 0.04 × 10²¹ V/m² where it is small.", "Where the asymmetry is near 1, Vzz's sign and axis say little."]}, "run_times": {"this_property": ["Our DFT code, r²SCAN single point with electric field gradients, 2 runs (11 atoms): 14 s (800 k-points) and 90 s (1,617 k-points) on 16 vCPUs.", "Our DFT code, r²SCAN single point (11 atoms, 800 k-points): 24 s on 16 vCPUs (AMD EPYC).", "Together these used 34 vCPU-minutes."]}}